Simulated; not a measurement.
{"material": "ZrO2 with Sc on 12.5% of the cation sites and Ta on 12.5% of the cation sites, stress-free", "wanted": "its permittivity, stiffness and piezoelectric constants", "series": ["Fluorite oxides with 4 Sc on cation sites and 4 Ta on cation sites, in a cell of 32 formula units, stress-free: the host changes", "ZrO2 with 4 X on cation sites and 4 Ta on cation sites, in a cell of 32 formula units, stress-free: the element X changes", "ZrO2 with n Sc on cation sites and n Ta on cation sites, in a cell of 32 formula units, stress-free: the number n changes"], "method": "Plane-wave PAW DFT in our DFT code, at 0 K, in a neutral periodic cell of 32 formula units, Zr24Sc4Ta4O64, with a smooth cutoff centred at 570 eV (510 in HSE06). Structures were searched with the learned potential PET-MAD, and relaxed on the forces of r²SCAN+rVV10. The cations are in one fixed quasi-random arrangement. The search for the tetragonal phase leans against forms in which Hf and Zr lose their eighth bond, so such a form can lie lower. The cell's edges are relaxed and its angles held, but for the monoclinic one. Values in r²SCAN, PBEsol, LDA and HSE06 are each relaxed again in that functional, on its own lattice. Gaps are between the last filled and the first empty level on four k-points that include Γ, after a search for lower electronic states. Optical permittivities and Born charges are by perturbation theory, on k-points that our DFT code refines. The ions' harmonic response, the stiffness and the Berry phases are by finite differences on the k-point (¼, ¼, ¼), and in HSE06 on those four points.", "definitions": "Permittivities are relative and at fixed strain, stiffnesses are at fixed field, and piezoelectric constants are the proper ones. All are those of one domain, with no part from moving walls, hopping defects or a change of phase. Axes 1, 2 and 3 are x, y and z, which lie along or near each cell's a, b and c. In the polar phase a is the long axis, and c points along the polarisation as counted from the fluorite structure. The tetragonal phase has a cell like the fluorite's, and its fourfold axis is that of its largest shift, which is usually a. d33f is along c, with the plane across it clamped. A mean is a third of the trace. The effective polar frequency is that at which one vibration with all the Born charges' strength would give the ions' part of the permittivity. The shifts are means along axis 3, for a field or a strain along it, and linearity is tested only there. Coordinations are Hoppe's effective ones.", "known_errors": ["Mean errors of r²SCAN+rVV10 against measurements at room temperature, with marks that were set beforehand: monoclinic and polar fluorites' static permittivity, 17% on 4 values (mark 25%); bulk yttria-stabilised zirconia's static permittivity, 21% on 4 values (mark 20%) and 44% on 1 change with doping, which misses; doped tetragonal and cubic films' static permittivity, 41% on 6 values (mark 25%), which misses; yttria-stabilised zirconia's optical permittivity, 9% on 1 value (mark 10%).", "For HfO2 and its alloys alone, the sizes were off by these amounts: static permittivity −31 to +145% (8 values).", "For ZrO2 and its alloys alone, the sizes were off by these amounts: static permittivity −11 to +27% (6 values); optical permittivity +9% (1 value).", "Laboratories differ by up to about half on these permittivities. Stiffnesses, piezoelectric constants, strained films and uncompensated vacancies weren't checked against measurements.", "Against denser k-meshes, in one or two doped cells, the semilocal permittivities, stiffnesses and e33 moved by 0.2% at most, and the shears' e by under 2%, but the one k-point splits tetragonal HfO2's two equal principal values by up to 6%.", "In 16 polar cells VASP, along our DFT code's patterns of shifts, differed on average by 2.9% in the ions' part of ε33, 3.7% in e33 and 0.6% in C33.", "In 3 doped hafnias, the standard deviation between two or three quasi-random arrangements was 0 to 2% in the monoclinic phase's mean static permittivity, 1 to 5% in the polar one's, 18 to 39% in the tetragonal one's and 7 to 43% in e33.", "In 5 doped zirconias, the standard deviation between two or three quasi-random arrangements was 0 to 1% in the monoclinic phase's mean static permittivity, 1 to 10% in the polar one's, 2 to 7% in the tetragonal one's and 3 to 32% in e33."], "doubts": ["Some of these results are doubtful; see the notes after them."], "phases": {"polar orthorhombic (Pca2₁)": {"mean_static_permittivity": {"r²SCAN+rVV10": 25.3, "r²SCAN": 26.3, "PBEsol": 26.8, "LDA": 24.8, "HSE06": 25.2}, "static_permittivity_11_22_33": {"r²SCAN+rVV10": [21.9, 27.3, 26.9], "r²SCAN": [22.3, 28.6, 28.0], "PBEsol": [23.2, 29.4, 27.6], "LDA": [21.8, 27.2, 25.5], "HSE06": [21.3, 27.3, 26.9]}, "mean_optical_permittivity": {"r²SCAN+rVV10": 5.11, "r²SCAN": 5.08, "PBEsol": 5.57, "LDA": 5.57, "HSE06": 4.71}, "e33_C_per_m2": {"r²SCAN+rVV10": -1.65, "r²SCAN": -1.55, "PBEsol": -1.54, "LDA": -1.71, "HSE06": -1.51}, "e31_C_per_m2": {"r²SCAN+rVV10": -2.04, "r²SCAN": -2.45, "PBEsol": -1.92, "LDA": -1.47, "HSE06": -2.56}, "e32_C_per_m2": {"r²SCAN+rVV10": -1.92, "r²SCAN": -1.97, "PBEsol": -1.81, "LDA": -1.7, "HSE06": -1.89}, "e15_C_per_m2": {"r²SCAN+rVV10": -0.34, "r²SCAN": -0.41, "PBEsol": -0.34, "LDA": -0.25, "HSE06": -0.45}, "e24_C_per_m2": {"r²SCAN+rVV10": 0.7, "r²SCAN": 0.69, "PBEsol": 0.75, "LDA": 0.75, "HSE06": 0.59}, "d33_pm_per_V": {"r²SCAN+rVV10": -2.5, "r²SCAN": -1.9, "PBEsol": -2.3, "LDA": -3.2, "HSE06": -1.8}, "d31_pm_per_V": {"r²SCAN+rVV10": -4.0, "r²SCAN": -6.1, "PBEsol": -3.8, "LDA": -1.7, "HSE06": -6.9}, "d32_pm_per_V": {"r²SCAN+rVV10": -2.8, "r²SCAN": -2.7, "PBEsol": -2.8, "LDA": -2.6, "HSE06": -2.2}, "d15_pm_per_V": {"r²SCAN+rVV10": -3.9, "r²SCAN": -5.2, "PBEsol": -4.1, "LDA": -2.7, "HSE06": -5.7}, "d24_pm_per_V": {"r²SCAN+rVV10": 8.1, "r²SCAN": 8.2, "PBEsol": 9.3, "LDA": 8.8, "HSE06": 6.7}, "d33f_pm_per_V": {"r²SCAN+rVV10": -4.46, "r²SCAN": -4.17, "PBEsol": -4.3, "LDA": -4.64, "HSE06": -3.92}, "C11_C22_C33_GPa": {"r²SCAN+rVV10": [357, 382, 371], "r²SCAN": [324, 379, 373], "PBEsol": [347, 369, 359], "LDA": [392, 389, 370], "HSE06": [316, 393, 387]}, "C23_C13_C12_GPa": {"r²SCAN+rVV10": [122, 99, 136], "r²SCAN": [121, 88, 121], "PBEsol": [122, 102, 136], "LDA": [130, 121, 159], "HSE06": [124, 83, 118]}, "C44_C55_C66_GPa": {"r²SCAN+rVV10": [86, 87, 125], "r²SCAN": [84, 79, 118], "PBEsol": [80, 81, 119], "LDA": [86, 92, 130], "HSE06": [88, 77, 119]}, "Hill_bulk_and_shear_moduli_GPa": {"r²SCAN+rVV10": [202, 108], "r²SCAN": [192, 104], "PBEsol": [199, 102], "LDA": [219, 109], "HSE06": [192, 106]}, "gap_eV": {"r²SCAN+rVV10": 4.05, "r²SCAN": 4.07, "PBEsol": 3.55, "LDA": 3.54, "HSE06": 5.23}, "lattice_constants_A": {"r²SCAN+rVV10": [5.245, 5.027, 5.056], "r²SCAN": [5.263, 5.038, 5.071], "PBEsol": [5.233, 5.018, 5.046], "LDA": [5.187, 4.982, 5.004], "HSE06": [5.249, 5.025, 5.059]}, "what_explains_them_in_r²SCAN+rVV10": {"volume_per_cation_site_A3": 33.32, "density_g_per_cm3": 6.411, "by_element": {"Sc": {"coordination": 6.6, "bond_A": 2.156, "bader_charge_e": 2.13, "mean_born_charge_e": 4.05, "shift_against_O_pm_per_MV_per_cm": 0.93, "shift_against_O_pm_per_percent_of_strain": -1.29}, "Zr": {"coordination": 6.7, "bond_A": 2.142, "bader_charge_e": 2.69, "mean_born_charge_e": 5.39, "shift_against_O_pm_per_MV_per_cm": 0.89, "shift_against_O_pm_per_percent_of_strain": -1.2}, "Ta": {"coordination": 6.5, "bond_A": 2.041, "bader_charge_e": 3.04, "mean_born_charge_e": 6.31, "shift_against_O_pm_per_MV_per_cm": 0.73, "shift_against_O_pm_per_percent_of_strain": -0.94}, "O": {"coordination": 3.3, "bond_A": 2.126, "bader_charge_e": -1.33, "mean_born_charge_e": -2.67}}, "largest_shear_stress_that_the_held_shape_leaves_GPa": 0.4, "anions'_mean_polar_shift_A": 0.286, "effective_polar_frequency_per_cm": 307, "ions'_part_of_the_permittivity_33": {"linear": 21.8, "between fields of ±1 MV/cm": 21.9}, "with_the_ions_clamped": {"e33_C_per_m2": 0.66, "C33_GPa": 430}, "ions'_part_of_e33_C_per_m2": {"linear": -2.31, "between strains of ±0.5%": -2.31}}}, "tetragonal (P4₂/nmc)": {"mean_static_permittivity": {"r²SCAN+rVV10": 50.4, "r²SCAN": 51.3, "PBEsol": 56.7, "LDA": 47.3, "HSE06": 47.4}, "static_permittivity's_principal_values": {"r²SCAN+rVV10": [20.3, 55.9, 75.1], "r²SCAN": [19.5, 49.3, 85.1], "PBEsol": [21.9, 58.9, 89.3], "LDA": [22.4, 49.7, 69.9], "HSE06": [19.4, 44.5, 78.2]}, "mean_optical_permittivity": {"r²SCAN+rVV10": 5.09, "r²SCAN": 5.02, "PBEsol": 5.57, "LDA": 5.61, "HSE06": 4.66}, "Hill_bulk_and_shear_moduli_GPa": {"r²SCAN+rVV10": [174, 53]}, "gap_eV": {"r²SCAN+rVV10": 4.41, "r²SCAN": 4.39, "PBEsol": 3.9, "LDA": 3.8, "HSE06": 5.55}, "lattice_constants_A": {"r²SCAN+rVV10": [5.197, 5.069, 5.062], "r²SCAN": [5.265, 5.075, 5.083], "PBEsol": [5.175, 5.06, 5.051], "LDA": [5.098, 5.021, 5.01], "HSE06": [5.256, 5.06, 5.073]}, "share_of_Hf_and_Zr_with_eight_bonds_of_those_that_vacancies_allow": {"r²SCAN+rVV10": 1.0, "r²SCAN": 0.62, "PBEsol": 0.96, "LDA": 1.0, "HSE06": 0.62}, "what_explains_them_in_r²SCAN+rVV10": {"volume_per_cation_site_A3": 33.34, "density_g_per_cm3": 6.407, "by_element": {"Sc": {"coordination": 6.3, "bond_A": 2.155, "bader_charge_e": 2.14, "mean_born_charge_e": 4.08, "shift_against_O_pm_per_MV_per_cm": 3.74}, "Zr": {"coordination": 6.6, "bond_A": 2.148, "bader_charge_e": 2.7, "mean_born_charge_e": 5.45, "shift_against_O_pm_per_MV_per_cm": 3.23}, "Ta": {"coordination": 5.2, "bond_A": 1.973, "bader_charge_e": 3.01, "mean_born_charge_e": 6.18, "shift_against_O_pm_per_MV_per_cm": 1.76}, "O": {"coordination": 3.1, "bond_A": 2.121, "bader_charge_e": -1.33, "mean_born_charge_e": -2.68}}, "largest_shear_stress_that_the_held_shape_leaves_GPa": 0.5, "anions'_mean_tetragonal_shift_along_a_b_c_A": [0.28, 0.07, 0.03], "effective_polar_frequency_per_cm": 205, "ions'_part_of_the_permittivity_33": {"linear": 69.5, "between fields of ±1 MV/cm": 74.3}}}, "monoclinic (P2₁/c)": {"mean_static_permittivity": {"r²SCAN+rVV10": 20.2, "r²SCAN": 20.6, "PBEsol": 21.1, "LDA": 20.0, "HSE06": 19.7}, "static_permittivity's_principal_values": {"r²SCAN+rVV10": [16.3, 21.3, 23.1], "r²SCAN": [16.7, 21.5, 23.5], "PBEsol": [17.1, 22.0, 24.2], "LDA": [16.2, 20.9, 22.9], "HSE06": [16.4, 20.4, 22.4]}, "mean_optical_permittivity": {"r²SCAN+rVV10": 4.94, "r²SCAN": 4.9, "PBEsol": 5.37, "LDA": 5.37, "HSE06": 4.54}, "Hill_bulk_and_shear_moduli_GPa": {"r²SCAN+rVV10": [169, 93]}, "gap_eV": {"r²SCAN+rVV10": 3.85, "r²SCAN": 3.84, "PBEsol": 3.32, "LDA": 3.33, "HSE06": 4.98}, "lattice_constants_A": {"r²SCAN+rVV10": [5.259, 5.095, 5.199], "r²SCAN": [5.301, 5.12, 5.192], "PBEsol": [5.266, 5.095, 5.181], "LDA": [5.208, 5.051, 5.151], "HSE06": [5.297, 5.118, 5.167]}, "what_explains_them_in_r²SCAN+rVV10": {"angles_deg": [90.0, 90.0, 99.1], "volume_per_cation_site_A3": 34.39, "density_g_per_cm3": 6.213, "by_element": {"Sc": {"coordination": 6.4, "bond_A": 2.143, "bader_charge_e": 2.12, "mean_born_charge_e": 4.0, "shift_against_O_pm_per_MV_per_cm": 0.64}, "Zr": {"coordination": 6.7, "bond_A": 2.137, "bader_charge_e": 2.68, "mean_born_charge_e": 5.31, "shift_against_O_pm_per_MV_per_cm": 0.57}, "Ta": {"coordination": 6.6, "bond_A": 2.042, "bader_charge_e": 3.03, "mean_born_charge_e": 6.31, "shift_against_O_pm_per_MV_per_cm": 0.55}, "O": {"coordination": 3.4, "bond_A": 2.125, "bader_charge_e": -1.33, "mean_born_charge_e": -2.64}}, "largest_shear_stress_that_the_held_shape_leaves_GPa": 0.5, "effective_polar_frequency_per_cm": 347, "ions'_part_of_the_permittivity_33": {"linear": 16.3, "between fields of ±1 MV/cm": 16.3}}}}, "changes": {"from": "ZrO2, stress-free", "the polar phase's mean static permittivity": {"r²SCAN+rVV10": 0.3, "r²SCAN": 0.5, "PBEsol": 0.4, "LDA": 0.3, "HSE06": 0.4, "methods_agree_on_the_sign": "yes"}, "the polar phase's e33, in C/m²": {"r²SCAN+rVV10": 0.01, "r²SCAN": -0.07, "PBEsol": 0.02, "LDA": 0.07, "HSE06": -0.1, "methods_agree_on_the_sign": "no"}, "the polar phase's d33 with its plane clamped, in pm/V": {"r²SCAN+rVV10": -0.03, "r²SCAN": -0.27, "PBEsol": -0.01, "LDA": 0.12, "HSE06": -0.36, "methods_agree_on_the_sign": "no"}, "the tetragonal phase's mean static permittivity": {"r²SCAN+rVV10": 1.7, "r²SCAN": -5.5, "PBEsol": 5.2, "LDA": 7.1, "HSE06": -4.9, "methods_agree_on_the_sign": "no"}, "the monoclinic phase's mean static permittivity": {"r²SCAN+rVV10": 0.4, "r²SCAN": 0.5, "PBEsol": 0.5, "LDA": 0.5, "HSE06": 0.5, "methods_agree_on_the_sign": "yes"}}, "r²SCAN+rVV10_structure_of_the_polar_phase": {"cell_A": [[10.489, 0.0, 0.0], [0.0, 10.053, 0.0], [0.0, 0.0, 10.112]], "fractional_positions": {"Sc": "0.9847 0.9929 0.9977; 0.5139 0.7566 0.7440; 0.4811 0.4969 0.4993; 0.2312 0.2529 0.9974", "Zr": "0.9831 0.9916 0.4998; 0.0135 0.7601 0.7499; 0.0121 0.7609 0.2474; 0.9873 0.4916 0.9986; 0.9858 0.4928 0.5006; 0.0175 0.2560 0.7517; 0.0197 0.2561 0.2464; 0.7643 0.9891 0.7540; 0.7664 0.9909 0.2489; 0.7344 0.7609 0.0008; 0.7289 0.7582 0.5029; 0.7666 0.4925 0.2485; 0.7355 0.2555 0.0023; 0.7354 0.2599 0.5000; 0.4841 0.9896 0.9981; 0.4844 0.9907 0.5049; 0.5146 0.7588 0.2520; 0.4840 0.4919 0.9998; 0.5149 0.2599 0.7497; 0.2651 0.9893 0.7531; 0.2634 0.9942 0.2440; 0.2353 0.7596 0.0006; 0.2362 0.7595 0.5019; 0.2360 0.2596 0.5032", "Ta": "0.7657 0.4908 0.7503; 0.5173 0.2614 0.2517; 0.2700 0.4897 0.7527; 0.2671 0.4893 0.2506", "O": "0.8666 0.8503 0.8734; 0.8814 0.8558 0.6252; 0.8649 0.8561 0.3757; 0.8798 0.8539 0.1258; 0.9307 0.5843 0.8112; 0.8130 0.5875 0.5780; 0.9332 0.5912 0.3209; 0.8158 0.5883 0.0676; 0.8601 0.3608 0.8713; 0.8846 0.3586 0.6267; 0.8660 0.3580 0.3748; 0.8867 0.3563 0.1226; 0.9310 0.0909 0.8173; 0.8138 0.0905 0.5679; 0.9320 0.0914 0.3206; 0.8140 0.0888 0.0694; 0.6185 0.8889 0.8748; 0.6311 0.8979 0.6247; 0.6152 0.8980 0.3743; 0.6309 0.8947 0.1254; 0.6855 0.6466 0.8144; 0.5629 0.6642 0.5611; 0.6824 0.6596 0.3180; 0.5650 0.6590 0.0688; 0.6184 0.3980 0.8733; 0.6421 0.3979 0.6295; 0.6077 0.3895 0.3729; 0.6336 0.3916 0.1270; 0.6801 0.1587 0.8247; 0.5650 0.1651 0.5688; 0.6808 0.1667 0.3121; 0.5614 0.1645 0.0788; 0.3653 0.8552 0.8760; 0.3801 0.8551 0.6243; 0.3658 0.8617 0.3731; 0.3840 0.8523 0.1242; 0.4253 0.5870 0.8193; 0.3104 0.5889 0.5810; 0.4251 0.5888 0.3152; 0.3123 0.5849 0.0774; 0.3627 0.3593 0.8739; 0.3815 0.3591 0.6276; 0.3630 0.3570 0.3686; 0.3910 0.3570 0.1324; 0.4348 0.0903 0.8182; 0.3167 0.0905 0.5688; 0.4372 0.1043 0.3177; 0.3175 0.0863 0.0674; 0.1176 0.8883 0.8741; 0.1319 0.8957 0.6242; 0.1151 0.8895 0.3741; 0.1356 0.8905 0.1257; 0.1832 0.6479 0.8147; 0.0633 0.6645 0.5636; 0.1863 0.6492 0.3134; 0.0630 0.6621 0.0630; 0.1199 0.3977 0.8725; 0.1383 0.4008 0.6288; 0.1225 0.3993 0.3741; 0.1408 0.4012 0.1296; 0.1829 0.1596 0.8147; 0.0642 0.1663 0.5662; 0.1841 0.1588 0.3234; 0.0671 0.1617 0.0722"}}, "notes_on_the_results": {"doubts": ["In r²SCAN and HSE06 the tetragonal cell has distorted with the cell's own period, and only 62% of the Hf and Zr that could have eight bonds keep them. That can halve its permittivity. The other methods are in a less distorted form."]}, "run_times": ["one phase's search with PET-MAD, and its r²SCAN+rVV10 relaxations in our DFT code, 6 runs (96 atoms): 127 to 569 s each on 8 vCPUs (AMD EPYC).", "r²SCAN+rVV10 relaxations and responses to fields and strains, for 3 phases, in our DFT code (96 atoms): 3,241 s on 16 vCPUs (AMD EPYC).", "the phases relaxed again in r²SCAN, in our DFT code, with steps from PET-MAD (96 atoms): 262 s on 8 vCPUs (AMD EPYC).", "r²SCAN relaxations and responses to fields and strains, for 3 phases, in our DFT code (96 atoms): 1,370 s on 16 vCPUs (AMD EPYC).", "the phases relaxed again in PBEsol, in our DFT code, with steps from PET-MAD (96 atoms): 131 s on 8 vCPUs (AMD EPYC).", "PBEsol relaxations and responses to fields and strains, for 3 phases, in our DFT code (96 atoms): 1,295 s on 16 vCPUs (AMD EPYC).", "the phases relaxed again in LDA, in our DFT code, with steps from PET-MAD (96 atoms): 100 s on 8 vCPUs (AMD EPYC).", "LDA relaxations and responses to fields and strains, for 3 phases, in our DFT code (96 atoms): 1,336 s on 16 vCPUs (AMD EPYC).", "HSE06 relaxations and responses to fields and strains, for 3 phases, in our DFT code (96 atoms): 372 s on one H200."]}